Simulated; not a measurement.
{"formula": "MgZn2S3", "space_group": "Cmc2_1", "property": "dielectric response", "method": {"name": "r²SCAN perturbation theory, at 0 K", "program": "dft", "known_error": "In our tests against measurements, in r²SCAN, electronic permittivities of main-group and closed-shell compounds were typically 4% too high (65 crystals), and static ones under 20 were 4% off (85, mostly measured at room temperature)."}, "notes": ["The indices and the reflectance, at normal incidence, hold well below the gap and above the vibrations, and the polarisability is by Clausius and Mossotti's relation. A single permittivity is a mean over directions, and the single index and the reflectance follow from the mean electronic permittivity. The principal indices are listed lowest first, and the birefringence is their spread.", "Tensors have x along a and y in the plane of a and b, and a Born tensor is that of the atom at its site's listed position, with a row for each direction of the field. An element's sites are numbered in the structure's order.", "The listed frequencies are harmonic, at Γ and transverse, with each degenerate set given once. Stability away from Γ wasn't calculated.", "The static permittivity is for a cell that keeps its shape, so it leaves out any part from a piezoelectric strain.", "The remaining notes are on the crystal's structure and ground state.", "The gap in r²SCAN is typically 20 to 30% too narrow, by our tests."], "caution": "Some of these results are doubtful; see the notes after them.", "values": {"static_permittivity": 7.7, "electronic_permittivity": 4.77, "ionic_permittivity": 2.93, "refractive_index": 2.18, "principal_refractive_indices": [2.174, 2.175, 2.2], "birefringence": 0.025, "reflectance_below_the_gap": 0.138, "electronic_polarisability_Å3_per_formula_unit": 16.4, "static_permittivity_tensor": [[7.57, 0, 0], [0, 7.5, 0], [0, 0, 8.03]], "electronic_permittivity_tensor": [[4.73, 0, 0], [0, 4.73, 0], [0, 0, 4.84]], "born_charges_e": [{"site": "Mg", "mean": 1.96, "tensor": [[1.93, 0, 0], [0, 1.97, -0.08], [0, 0.09, 1.99]]}, {"site": "Zn", "mean": 1.96, "tensor": [[1.93, 0.13, -0.08], [-0.09, 1.91, -0.04], [0.09, 0.05, 2.03]]}, {"site": "S1", "mean": -1.98, "tensor": [[-2.11, 0, 0], [0, -1.92, 0.08], [0, 0.05, -1.92]]}, {"site": "S2", "mean": -1.94, "tensor": [[-1.85, 0.04, 0.09], [0.1, -1.93, 0.04], [0.04, 0.03, -2.06]]}], "infrared_active_frequencies_cm-1": [76, 108, 118, 126, 131, 133, 140, 199, 205, 209, 232, 274, 278, 280, 286, 292, 305, 309, 317, 325, 338, 342, 348, 349, 353], "permittivity_that_each_adds": [0.0, 0.0, 0.0, 0.02, 0.01, 0.04, 0.01, 0.04, 0.07, 0.01, 0.02, 0.15, 0.1, 0.7, 0.48, 0.48, 0.01, 0.14, 0.05, 0.01, 0.2, 0.02, 0.2, 0.01, 0.17], "other_optical_frequencies_cm-1": [75, 107, 121, 204, 288, 300, 316, 348], "highest_polar_longitudinal_frequency_cm-1": 393}, "structure": {"cell": {"a": 11.644, "b": 6.723, "c": 6.317}, "sites": [["Mg", "4a", 0, 0.1704, 0], ["Zn", "8b", 0.1686, 0.3349, 0.4986], ["S", "4a", 0, 0.1779, 0.6125], ["S", "8b", 0.1726, 0.3394, 0.1278]], "relaxed_in": "r²SCAN", "starting_structure": "a calculated one from the Alexandria database"}, "ground_state": {"method": "r²SCAN", "program": "dft", "energy_above_hull_meV_per_atom": 17, "magnetic_order": "none"}, "notes_on_the_results": {"notes": ["The k-mesh may be coarse for the vibrations. It wasn't refined further, since a small error in their forces would change the static permittivity by under 4%.", "Of the 2.93 that the ions add to the mean permittivity, 0.70 comes from the vibration at 280 cm⁻¹ (kinetic energy 72% S and 23% Zn), 0.48 from that at 286 cm⁻¹ (79% S and 16% Zn) and 0.48 from that at 292 cm⁻¹ (73% S and 20% Zn). The lowest vibration that adds 0.1 or more is at 274 cm⁻¹ (88% S and 11% Zn), and adds 0.15. The polar vibrations' mean frequency, weighted by what each adds and taken over inverse squares, is 289 cm⁻¹. That leaves out those under 199 cm⁻¹, which together add only 0.07.", "The lowest optical vibration's kinetic energy is 63% Zn and 30% S, and the highest one's 57% S and 42% Mg."]}, "run_times": {"this_property": ["r²SCAN DFPT Γ-point phonons, permittivity and Born charges with their ground state (12 atoms, 36 k-points, further k-points of its own for the field's response): 35 s on 16 vCPUs (AMD EPYC)."]}}